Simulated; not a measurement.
{"formula": "K2LiZnF6", "space_group": "Fm-3m", "property": "magnetic ordering temperature, exchange couplings and magnons", "method": {"name": "r²SCAN linear response, with a classical Monte Carlo", "program": "The DFT code and UppASD 6.0.2"}, "notes": ["These values belong to the calculated collinear order, which may well not be the real one, and another order would have others.", "The spins are turned slightly, with all the electrons free to relax, and the energy is mapped on E = −Σ J e·e over pairs of unit vectors, so a positive J favours parallel spins.", "The Curie–Weiss temperature is much rougher than an ordering temperature, and can have the wrong sign where couplings compete.", "A coupling's neighbours are the number of such pairs that an atom of its first site has, on average.", "The remaining notes are on the crystal's structure and ground state.", "Without a U, r²SCAN can turn an insulating oxide or halide with moments into a metal.", "r²SCAN can give a metal moments that are too large, or that the real one lacks, and can choose the wrong order."], "caution": "Some of these results are doubtful; see the notes after them.", "values": {"curie_temperature_K": 144, "mean_field_temperature_K": 181, "curie_weiss_temperature_K": 181, "model_keeps_the_order": true, "magnon_bandwidth_meV": 125, "spin_wave_stiffness_meV_Å2": 482, "exchange_stiffness_pJ_per_m": 1.5, "mean_spins_with_what_they_induce_μB": {"Zn": 1.0}, "chief_couplings": [{"pair": "Zn–Zn", "distance_Å": 5.62, "neighbours": 12, "J_meV": 3.94}, {"pair": "Zn–Zn", "distance_Å": 9.73, "neighbours": 24, "J_meV": -0.02}, {"pair": "Zn–Zn", "distance_Å": 11.23, "neighbours": 12, "J_meV": 0.04}]}, "structure": {"cell": {"a": 7.944}, "sites": [["K", "8c", 0.25, 0.25, 0.25], ["Li", "4a", 0, 0, 0], ["Zn", "4b", 0.5, 0.5, 0.5], ["F", "24e", 0.2557, 0, 0]], "relaxed_in": "r²SCAN", "starting_structure": "a calculated one from the Alexandria database"}, "ground_state": {"method": "r²SCAN", "program": "dft", "energy_above_hull_meV_per_atom": 0, "magnetic_order": "ferromagnetic"}, "notes_on_the_results": {"notes": ["No d or f shell in it has a moment of over 0.25 μB, so the model takes the atoms with the largest moments for its spins. Such moments needn't act as rigid spins, so its temperatures may be far off.", "An oxide or a halide without a gap is often a false metal, whose couplings can be far from the real crystal's.", "In this calculation it is a metal. The moment on F (0.12 μB) counts as induced, and not as a spin. Induced moments are by Hirshfeld's partitioning.", "All of one atom's couplings add up to: Zn +46.9 meV. The model fades them out between 12 and 24 Å, and each sum is of the faded ones, though the chief couplings are given whole.", "In the model this order is stable against every small turn, so no spiral, canting or other order lies lower.", "Moments this small change their size as they turn, which the model leaves out, so the temperatures may be wrong by a factor of two or more.", "The magnons are from linear spin-wave theory without anisotropy. The higher magnons would be broadened by the electrons' spin flips. The model holds these small moments at a fixed size, so its magnons may be far off.", "The response is on a k-mesh of 729 points, with a smearing of 0.1 eV.", "A metal's distant couplings converge slowly. In our test on 142 metals of up to 16 atoms, by the force theorem, a k-mesh 1.5 times as fine, with the couplings faded out by 36 Å, changed the mean-field temperature by a median 1%. It changed those stiffnesses and magnon speeds that we would give as values by a median 3%, and one in ten by over 14%, and it reversed the order's stability against small turns in 9 of the metals.", "The remaining notes are on the crystal's structure and ground state.", "The Zn ions lie on a symmetry axis and, by a rough count from the net moment, may have their d level partly filled. Uniform strains that split it led to no clearly lower state, but no run started from a Jahn–Teller distortion that alternates from ion to ion. So r²SCAN could have missed a gap that needs such a distortion, or an order of the orbitals or charges."]}, "run_times": {"this_property": ["r²SCAN single point with exchange couplings (10 atoms, 9×9×9 k-mesh, spin-polarised): 2.4 min on 4 vCPUs (Intel Xeon).", "UppASD, classical Heisenberg Monte Carlo temperature scan with the model's ground state and spin waves (1 spin and 229 couplings per cell, supercells of some thousands of spins): 2.8 min on 2 vCPUs (AMD EPYC).", "Together these used 15 vCPU-minutes."]}}